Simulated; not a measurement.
{"formula": "CuZn", "space_group": "Pm-3m", "property": "dilute substitutional solute", "of": {"solute": "Ni"}, "method": {"name": "r²SCAN supercell, relaxed in a fixed cell and corrected for its strain", "program": "dft", "known_error": "In pure non-magnetic metals, plain r²SCAN missed 22 measured heats of solution by 0.13 eV on average and up to 0.5, 32 changes of volume by 0.6 Å³ and up to 3.8, with transition metals' the worst, and 18 bindings with a vacancy by 0.07 eV and up to 0.2, and all three heats at saturation were 0.3 to 0.7 eV too high; no compound was checked."}, "notes": ["One atom of Ni took the place of one of Cu or Zn in a supercell of 64 atoms that repeats every 10.1 Å, and the atoms were relaxed in the fixed cell. Each of two unlike sites was calculated."], "caution": "The crystal's structure or ground state is in some doubt; see the notes after the results.", "values": {"replaces": "Cu", "heat_of_solution_from_its_element_eV": -0.26, "chemical_potential_of_the_replaced_atom_for_that_heat_from_its_element_eV": -0.04, "heat_of_solution_at_saturation_eV": 0.07, "change_of_volume_Å3_per_solute_atom": -1.7}, "structure": {"cell": {"a": 2.919}, "sites": [["Cu", "1a", 0, 0, 0], ["Zn", "1b", 0.5, 0.5, 0.5]], "relaxed_in": "r²SCAN", "starting_structure": "a measured one from the Crystallography Open Database"}, "ground_state": {"method": "r²SCAN", "program": "dft", "energy_above_hull_meV_per_atom": 2, "magnetic_order": "none"}, "notes_on_the_results": {"notes": ["Its heat of solution on Cu is −0.26 eV, counted from ferromagnetic fcc Ni (space group Fm-3m), so dissolving it gives off heat. That is for the growth of the host that favours the solute most, with a chemical potential, counted from the element at 0 K, of −0.04 eV for Cu, in equilibrium with solid Cu₅Zn₈ from the Materials Project and solid Cu₃Zn (structure by analogy). The heat would be 0.19 eV on Zn, in the growth that favours each. At saturation the heat on Cu is 0.07 eV, with chemical potentials, counted from the elements at 0 K, of −0.33 eV for Ni and −0.04 eV for Cu, in equilibrium with solid Cu₅Zn₈ from the Materials Project, solid Cu₃Zn (structure by analogy) and solid NiZn from the Materials Project. That heat depends on how stable solid Cu₃Zn really is, for which only a predicted structure was used. The higher the heat at saturation, the less dissolves.", "With the Ni on Cu, relaxing moves the nearest atoms: 8 Zn by 0.02 Å inwards; 6 Cu by 0.01 Å inwards. The Ni stays on the site, and as nearest neighbours has 8 Zn at 2.50 Å and 6 Cu at 2.91 Å. By the cell's stress and the host's bulk modulus, each atom of Ni would shrink the crystal by 1.7 Å³, or 14% of a mean atom's volume. The Ni has next to no moment.", "On Zn the Ni would change the volume by −3.4 Å³, and has 8 Cu at 2.51 Å and 6 Zn at 2.87 Å.", "No site between the atoms was calculated. Each cell was relaxed again after the Ni had been pushed 0.3 Å off its place, so that no symmetry could hold it. That gained no more than 0.02 eV. A lower form may still have been missed. Zero-point motion and the entropy of vibrations are left out.", "The remaining notes are on the crystal's structure and ground state.", "Learned potentials relaxed some other structures of this formula and put them higher, and DFT didn't calculate them, so one may still be lower."]}, "run_times": {"this_property": ["Choice of a supercell: 2 s on 16 vCPUs (Intel Xeon).", "r²SCAN single point, 3 runs (2 atoms, 6,912 k-points): 4 to 6 s each on 4 vCPUs (AMD EPYC), summing to 14 s.", "r²SCAN single point, 4 runs (64 atoms): from 23 s (3×3×3 k-mesh, spin-polarised) to 46 s (6×6×6 k-mesh) on 16 vCPUs, summing to 2.5 min.", "r²SCAN relaxation in a fixed cell, 10 runs (64 atoms, 3×3×3 k-mesh): from 17 s (2 steps) to 2.6 min (5 steps) on 16 vCPUs, summing to 8.5 min.", "Together these used 3.0 vCPU-hours.", "Its runs, timed or not, include those on the perfect crystal, but not any shared ones behind its elements' energies and its competing phases."]}}